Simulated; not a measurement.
{"formula": "La3Ru8B6", "space_group": "Fmmm", "property": "phonon spectrum", "method": {"name": "harmonic phonons by finite displacements in r²SCAN", "program": "Our DFT code for the forces and phonopy 4.13 for the interpolation, with our own scripts for the force constants and sums", "known_error": "In our tests of r²SCAN, 11 of 136 crystals with a measured structure had an imaginary mode, and in 7 crystals whose lowest mode was at 20i to 73i cm⁻¹, VASP's lay within 9 cm⁻¹ of it."}, "notes": ["The force constants are from frozen waves at 5 distinct wavevectors, on a superlattice that is at least 11 Å across.", "The electrons are smeared by 0.15 eV, which weakens any anomaly that comes from the Fermi surface.", "The zone's boundary is listed only where a wave doubles the cell.", "In a metal an imaginary mode can depend on the functional: in our test on a compound without moments, one of about 70i cm⁻¹ in r²SCAN was a real 75 in PBEsol.", "The k-points can move a metal's low modes far: in our tests a denser mesh raised one by half in one metal, and made a large imaginary one real in another.", "The dispersion's lines are in the reciprocal axes of the conventional cell, and run from Γ up to the wave that doubles the primitive cell. A point with * is interpolated, which is least sure for the lowest branches, and can make a real mode imaginary.", "A negative frequency is an imaginary one.", "Wavevectors q are in the reciprocal axes of the conventional cell. After ≡ comes the shortest equivalent one."], "caution": "Some of these results are doubtful; see the notes after them.", "values": {"has_imaginary_modes": true, "most_imaginary_frequency_cm-1": -37, "most_imaginary_at": "q = (0, 0, 1)", "highest_frequency_cm-1": 663, "optical_frequencies_at_gamma_cm-1": [5, 13, 60, 65, 77, 82, 87, 97, 104, 111, 113, 119, 132, 134, 134, 135, 136, 138, 147, 149, 150, 163, 165, 183, 189, 191, 206, 227, 273, 273, 337, 361, 379, 383, 394, 418, 427, 447, 464, 476, 502, 506, 509, 510, 580, 583, 628, 635], "frequencies_at_zone_boundary_cm-1": {"q = (0, 0, 1)": [-37, 26, 42, 48, 67, 70, 83, 89, 90, 92, 95, 96, 98, 105, 117, 124, 125, 126, 135, 137, 149, 149, 149, 153, 154, 157, 166, 171, 200, 218, 240, 262, 275, 334, 357, 377, 411, 413, 422, 425, 425, 464, 486, 487, 509, 522, 527, 571, 573, 587, 663], "q = (1, 0, 0) ≡ (0, 1, 1)": [25, 57, 64, 74, 92, 93, 93, 94, 94, 95, 96, 122, 124, 126, 127, 133, 137, 143, 143, 143, 148, 160, 164, 164, 168, 177, 202, 214, 223, 227, 229, 233, 272, 349, 367, 373, 390, 399, 411, 420, 431, 458, 478, 478, 530, 531, 563, 573, 586, 589, 621], "q = (0, 1, 0)": [44, 59, 69, 72, 74, 78, 82, 91, 98, 104, 107, 110, 120, 120, 134, 135, 137, 144, 152, 157, 160, 161, 162, 166, 178, 179, 180, 193, 220, 225, 233, 237, 271, 350, 364, 378, 385, 389, 404, 427, 435, 462, 470, 499, 506, 529, 542, 572, 588, 596, 631], "q = (1/2, 1/2, 1/2)": [54, 62, 65, 72, 72, 77, 78, 93, 96, 97, 103, 110, 126, 128, 129, 136, 137, 150, 152, 153, 158, 160, 164, 171, 177, 194, 199, 211, 219, 229, 231, 235, 240, 319, 358, 370, 387, 393, 408, 439, 441, 461, 461, 489, 492, 544, 546, 579, 593, 603, 612]}, "dispersion_cm-1": {"(ζ, 0, 0)": {"ζ = 0": [0, 0, 0, 5, 13, 60, 65, 77, 82, 87, 97, 104, 111, 113, 119, 132, 133, 134, 135, 136, 138, 147, 149, 150, 163, 165, 183, 189, 191, 206, 227, 273, 273, 337, 361, 379, 383, 394, 418, 427, 447, 464, 476, 502, 506, 509, 510, 580, 583, 628, 635], "ζ = 1/12*": [-7, 15, 16, 25, 37, 60, 64, 78, 85, 87, 98, 105, 113, 114, 120, 131, 132, 134, 135, 138, 140, 147, 150, 152, 164, 164, 183, 190, 191, 206, 228, 272, 272, 336, 361, 378, 381, 395, 418, 429, 446, 463, 476, 500, 504, 508, 515, 581, 584, 628, 634], "ζ = 1/2*": [53, 60, 61, 72, 75, 79, 83, 86, 94, 95, 114, 123, 124, 130, 134, 139, 140, 146, 147, 149, 152, 161, 167, 176, 182, 193, 194, 204, 222, 226, 230, 236, 242, 320, 359, 364, 377, 405, 408, 439, 443, 460, 466, 480, 501, 528, 549, 584, 596, 608, 611], "ζ = 1": [25, 57, 64, 74, 92, 93, 93, 94, 94, 95, 96, 122, 124, 126, 127, 133, 137, 143, 143, 143, 148, 160, 164, 164, 168, 177, 202, 214, 223, 227, 229, 233, 272, 349, 367, 373, 390, 399, 411, 420, 431, 458, 478, 478, 530, 531, 563, 573, 586, 589, 621]}, "(0, ζ, 0)": {"ζ = 0": [0, 0, 0, 5, 13, 60, 65, 77, 82, 87, 97, 104, 111, 113, 119, 132, 133, 134, 135, 136, 138, 147, 149, 150, 163, 165, 183, 189, 191, 206, 227, 273, 273, 337, 361, 379, 383, 394, 418, 427, 447, 464, 476, 502, 506, 509, 510, 580, 583, 628, 635], "ζ = 1/2*": [30, 43, 58, 61, 65, 66, 78, 80, 90, 98, 102, 104, 114, 126, 134, 136, 137, 137, 144, 149, 149, 152, 156, 159, 164, 166, 178, 191, 198, 199, 241, 262, 271, 347, 366, 371, 379, 392, 420, 423, 440, 463, 473, 505, 506, 513, 525, 571, 589, 619, 630], "ζ = 1": [44, 59, 69, 72, 74, 78, 82, 91, 98, 104, 107, 110, 120, 120, 134, 135, 137, 144, 152, 157, 160, 161, 162, 166, 178, 179, 180, 193, 220, 225, 233, 237, 271, 350, 364, 378, 385, 389, 404, 427, 435, 462, 470, 499, 506, 529, 542, 572, 588, 596, 631]}, "(0, 0, ζ)": {"ζ = 0": [0, 0, 0, 5, 13, 60, 65, 77, 82, 87, 97, 104, 111, 113, 119, 132, 133, 134, 135, 136, 138, 147, 149, 150, 163, 165, 183, 189, 191, 206, 227, 273, 273, 337, 361, 379, 383, 394, 418, 427, 447, 464, 476, 502, 506, 509, 510, 580, 583, 628, 635], "ζ = 1/2*": [-31, 25, 25, 38, 53, 56, 71, 83, 86, 96, 97, 97, 105, 110, 118, 121, 124, 130, 136, 143, 145, 148, 152, 153, 158, 164, 170, 178, 195, 214, 233, 267, 275, 335, 358, 380, 392, 404, 421, 425, 439, 463, 482, 494, 509, 512, 518, 574, 586, 597, 655], "ζ = 1": [-37, 26, 42, 48, 67, 70, 83, 89, 90, 92, 95, 96, 98, 105, 117, 124, 125, 126, 135, 137, 149, 149, 149, 153, 154, 157, 166, 171, 200, 218, 240, 262, 275, 334, 357, 377, 411, 413, 422, 425, 425, 464, 486, 487, 509, 522, 527, 571, 573, 587, 663]}}, "density_of_states": {"bin_width_cm-1": 40, "percent_of_modes": [1, 10, 14, 19, 11, 6, 4, 0, 2, 6, 6, 5, 4, 4, 5, 3, 0], "percent_imaginary": 0.2}, "mean_frequency_cm-1": null, "zero_point_energy_meV_per_atom": null, "vibrational_entropy_J_per_K_mol_atoms": null, "isochoric_heat_capacity_J_per_K_mol_atoms": null}, "structure": {"cell": {"a": 5.56, "b": 9.779, "c": 17.546}, "sites": [["La", "4a", 0, 0, 0], ["La", "8i", 0, 0, 0.181], ["Ru", "8f", 0.25, 0.25, 0.25], ["Ru", "8i", 0, 0, 0.4135], ["Ru", "16j", 0.25, 0.25, 0.0859], ["B", "8h", 0, 0.3302, 0], ["B", "16m", 0, 0.1647, 0.329]], "relaxed_in": "r²SCAN", "starting_structure": "a calculated one from the Materials Project"}, "ground_state": {"method": "r²SCAN", "program": "our DFT code", "energy_above_hull_meV_per_atom": 42, "magnetic_order": "none"}, "notes_on_the_results": {"notes": ["The imaginary modes weren't calculated again with more k-points, although too few can make one where the bands are steep.", "There are imaginary modes at 1 of the 5 wavevectors that were calculated. The lowest calculated mode is 37i cm⁻¹ at the zone-boundary point q = (0, 0, 1). It has 58% of its kinetic energy on La and 41% on Ru. La moves furthest. So the crystal, as calculated, would distort at 0 K, unless zero-point motion prevents it. Heat can make such a structure stable, which harmonic phonons can't show.", "The sums over the modes don't count as values, since they need every mode to be real. With every imaginary mode, which is 0.2% of all, taken as a real one of the same size, the sums over the zone give a mean frequency of 257 cm⁻¹, a zero-point energy of 47.7 meV per atom, and at 298 K an entropy of 28.1 and a heat capacity of 21.3 J/(K·mol of atoms). The lowest gap in the spectrum runs from 275 to 317 cm⁻¹."]}, "run_times": {"this_property": ["Our DFT code, r²SCAN single point, 73 runs: from 24 s (17 atoms, 384 k-points) to 5.1 min (34 atoms, 192 k-points) on 16 vCPUs, summing to 2.6 h.", "phonopy, phonon spectrum and thermal properties from given force constants (17 atoms): 3 s on 4 vCPUs (Intel Xeon).", "phonopy, phonon density of states from given force constants (17 atoms): 2 s on 4 vCPUs (Intel Xeon).", "phonopy, phonon dispersion from given force constants (17 atoms): 2 s on 4 vCPUs (Intel Xeon).", "Together these used 42 vCPU-hours."]}}